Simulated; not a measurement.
{"formula": "Ca2Fe2O5", "space_group": "Pnma", "property": "the elastic constants, and the bulk, shear and Young's moduli", "method": {"name": "small strains, starting from the crystal as relaxed in BEEF-vdW", "program": "VASP 6.6.1", "run_in": "BEEF-vdW", "as_run": ["VASP strained the relaxed crystal, in BEEF-vdW."], "in_general": "The cell is strained slightly along each independent direction, its atoms are relaxed, and the elastic constants are read from the stresses, in the ground state's own method and magnetic order. The moduli are Hill's means for a dense polycrystal at 0 K. They say how a perfect crystal gives at first, and nothing of when it yields or breaks. Our DFT code, VASP or ABINIT gives the forces and stresses, and our own scripts fit the constants to them. Outside our DFT code they also relax the atoms, and they correct VASP's stress for its cutoff."}, "notes": ["VASP strained the relaxed crystal, in BEEF-vdW."], "values": {"bulk_modulus_in_GPa": 115, "shear_modulus_in_GPa": 50, "Young's_modulus_in_GPa": 130}, "structure": {"cell": {"a": 5.518, "b": 14.902, "c": 5.613}, "sites": [["Ca", "8d", 0.0353, 0.1101, 0.4822], ["Fe", "4a", 0, 0, 0], ["Fe", "4c", 0.0532, 0.25, 0.9391], ["O", "4c", 0.3947, 0.25, 0.868], ["O", "8d", 0.0304, 0.6414, 0.9213], ["O", "8d", 0.2205, 0.5189, 0.2796]], "relaxed_in": "BEEF-vdW", "starting_structure": "a measured one from the Crystallography Open Database"}, "notes_on_the_results": {"notes": ["Elastic constants in GPa (atoms relaxed under strains of about 1%, x along a and y in the plane of a and b): C₁₁ = 184, C₁₂ = 83.9, C₁₃ = 77.5, C₂₂ = 170, C₂₃ = 86.9, C₃₃ = 187, C₄₄ = 59.2, C₅₅ = 38.5, C₆₆ = 56.6.", "A polycrystal, by Hill's mean: bulk modulus 115 GPa, shear modulus 49.6 GPa, Young's modulus 130 GPa, Poisson's ratio 0.31."]}, "run_times": {"this_calculation": ["The learned potential PET-OMat, finite-difference Hessian to precondition DFT's relaxation, 7 runs (36 atoms): 10 to 13 s each on 4 vCPUs (AMD EPYC), summing to 81 s.", "VASP, BEEF-vdW relaxation in a fixed cell for the elastic constants, 7 runs (36 atoms, 120 k-points, spin-polarised): from 37 min (3 steps) to 1.8 h (4 steps) on 32 vCPUs, summing to 9.4 h.", "Together these used 301 vCPU-hours."]}}